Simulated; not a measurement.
{"formula": "Gd4GaSbS9", "space_group": "Aea2", "property": "the gap and the moments in HISS, a hybrid with two range separations", "method": {"name": "a middle-range hybrid, starting from the crystal as relaxed in r²SCAN", "program": "dft", "run_in": "HISS", "in_general": "HISS has exact exchange only at middle range (Lucero et al., 2012). Spin–orbit coupling and zero-point motion are left out. Allowing for those, in our tests it usually beat HSE06 in main-group semiconductors above 1.5 eV (tetrahedral ones mostly within 0.3), copper and silver halides, and wide-gap ionic crystals, though there it stays too narrow. Narrower gaps were too wide, and transition-metal oxides' by up to 3 eV. The DFT code gives the levels and the moments, and our own scripts find the band edges among them.", "caveats": ["The authors of HISS fitted its three parameters partly to the band gaps of a small set of solids, and this crystal may have been among them."]}, "notes": ["The DFT code calculated the crystal as relaxed in r²SCAN, with no atom moved and in its magnetic order, in HISS, which has exact exchange only at middle range, on PBE: at most 36%, where two electrons are 0.8 Å apart, and none where they meet or are far apart."], "values": {"band_gap_by_HISS_in_eV": 3.51, "excess_of_the_least_direct_gap_over_the_band_gap_by_HISS_in_eV": 0.07}, "structure": {"cell": {"a": 13.603, "b": 13.979, "c": 14.227}, "sites": [["Gd", "8b", 0.0995, 0.1719, 0], ["Gd", "8b", 0.1041, 0.1102, 0.4509], ["Gd", "8b", 0.185, 0.1661, 0.718], ["Gd", "8b", 0.1878, 0.3906, 0.4909], ["Ga", "8b", 0.0909, 0.3951, 0.227], ["Sb", "8b", 0.1141, 0.4213, 0.7633], ["S", "4a", 0, 0, 0.0069], ["S", "4a", 0, 0, 0.6359], ["S", "8b", 0.011, 0.1925, 0.8198], ["S", "8b", 0.0697, 0.2536, 0.5747], ["S", "8b", 0.0812, 0.0936, 0.2543], ["S", "8b", 0.0997, 0.4097, 0.935], ["S", "8b", 0.1882, 0.3019, 0.1324], ["S", "8b", 0.1977, 0.4865, 0.3143], ["S", "8b", 0.2451, 0.2326, 0.3861], ["S", "8b", 0.247, 0.0581, 0.0702]], "relaxed_in": "r²SCAN", "starting_structure": "a measured one from the Crystallography Open Database"}, "notes_on_the_results": {"notes": ["Band gap (HISS): 3.51 eV, indirect, from a point near k = (0.36, 0.02, 0) to the zone-boundary point k = (0, 0, 1). The least direct gap is 3.58 eV, at a point near k = (0.36, 0.02, 0). r²SCAN's own gap is 2.48 eV, and its least direct gap is 2.54 eV. Here k is in the reciprocal axes of the conventional cell.", "Moments in HISS: Gd1 6.99 (6.97 before), Gd2 6.98 (6.96 before), Gd3 6.98 (6.97 before), Gd4 6.98 (6.97 before) μB, with a net moment of 0.00 μB per formula unit."]}, "run_times": {"this_calculation": ["HISS single point with band energies (60 atoms, 4 k-points, bands at 2 k-points, spin-polarised): 55 min on 32 vCPUs (Intel Xeon)."]}}